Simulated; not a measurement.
{"formula": "TiNiGe", "space_group": "F-43m", "property": "refractive index and optical absorption", "method": {"name": "r²SCAN by independent particles, moved to HSE06's gap, without excitons, local fields, phonons or spin–orbit coupling", "program": "dft", "known_error": "In our tests on 54 crystals with direct gaps over 1.2 eV, it missed the refractive index measured below the gap by 3% on average, while Abbe numbers were about a quarter too high, and absorption near the edge was often only half the measured."}, "notes": ["The onsets share the error of HSE06's gap. In our tests on eight compounds of Cr, Fe, Co or Ni without moments, HSE06's gap was always wider than the measured one, by 0.5 to 2.3 eV, about as much as it lay above plain r²SCAN's.", "The remaining notes are on the crystal's structure and ground state.", "In an intermetallic compound, boride, carbide or silicide of a transition metal, the gap in r²SCAN can be too wide as well as too narrow."], "caution": "Some of these results are doubtful; see the notes after them.", "values": {"refractive_index_at_long_wavelengths": 4.37, "electronic_permittivity": 19.1, "refractive_index_at_589_nm": 5.66, "abbe_number": null, "onset_of_direct_absorption_at_1_per_μm_eV": 1.85, "onset_above_band_gap_eV": 1.0, "onset_of_direct_absorption_at_10_per_μm_eV": 1.86, "direct_absorption_at_589_nm_per_μm": 58, "efficiency_of_an_ideal_solar_cell_0.5_μm_thick_by_direct_absorption_percent": 9.1}, "structure": {"cell": {"a": 5.619}, "sites": [["Ti", "4a", 0, 0, 0], ["Ni", "4c", 0.25, 0.25, 0.25], ["Ge", "4b", 0.5, 0.5, 0.5]], "relaxed_in": "r²SCAN", "starting_structure": "a calculated one from the Alexandria database"}, "ground_state": {"method": "r²SCAN", "program": "dft", "energy_above_hull_meV_per_atom": 0, "magnetic_order": "none"}, "notes_on_the_results": {"notes": ["Every transition is moved up by 0.20 eV, which makes the least direct gap 1.85 eV, as in HSE06. The band gap in HSE06 is 0.85 eV, and without phonons nothing is absorbed between the two.", "The transition across r²SCAN's least direct gap, at X, is weak: its Kane energy 2|p|²/m is 1.00 eV, as a mean over polarisations. That is summed over the 2 transitions within about 0.03 eV of the lowest. The first transition at that point whose mean Kane energy is 1 eV or more lies 0.74 eV higher. But absorption is strong just above that gap, so the transition across the least direct gap doesn't describe the edge.", "Up to 9 eV, the mean ε₂, smoothed by 0.1 eV, has 5 peaks, of which the lowest in energy and the most prominent are 31 at 2.1 eV, 30 at 2.7 eV, 22 at 3.3 eV and 23 at 4.8 eV.", "Light of 589 nm lies above the direct gap, so the index there is the real part of a complex one, which we haven't tested and which can change fast with the wavelength. The index doesn't rise from 656 nm to 486, where it is 7.70 and 4.94, so it has no Abbe number.", "Sunlight (AM1.5G) offers 52.3 mA/cm² above the band gap of 0.85 eV, of which a film 500 nm thick on a mirror, with no reflection at its front, absorbs 18.3 by direct transitions. With only the radiative loss of a perfect absorber with that gap, a film's efficiency would be 9.1%. With so indirect a gap a real film also absorbs with a phonon's help, as silicon does, and could be far more efficient."]}, "run_times": {"this_property": ["HSE06 single point with band energies (3 atoms, 7×7×7 k-mesh, bands at 4 k-points): 16 s on 16 vCPUs (AMD EPYC).", "r²SCAN single point with independent-particle optics, 2 runs (3 atoms, 9×9×9 k-mesh): 7 s (1 k-point for the optics, 16 empty bands) and 15 s (21 empty bands, k·p interpolation between the k-points) on 4 vCPUs (AMD EPYC).", "Together these used 5.7 vCPU-minutes."]}}